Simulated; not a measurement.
{"formula": "C10H22CoN4O16P4", "space_group": "P-1", "property": "electric field gradients and quadrupole couplings", "method": {"name": "r²SCAN+U+rVV10 (U = 2.3 eV on Co)", "program": "dft", "known_error": "In our tests on 74 crystals, none a known magnet or with a U, 83 quadrupole couplings lay typically 10% from the measured ones, but small ones can be far off, and in four salts with nearly degenerate d orbitals Fe's Mössbauer splittings were mostly 1.6 to 3 times too large."}, "notes": ["The gradients are for atoms at rest. Vzz is the tensor's principal value of largest size. A coupling is the size of eQVzz/h, for the isotope's tabulated quadrupole moment Q (Stone, IAEA, INDC(NDS)-0833, 2021). A site's number counts its element's sites in the structure's order.", "The gradients are those of the magnetic state, whose order, uneven filling of the orbitals or slight distortion can give a site a gradient or an asymmetry that the structure's symmetry forbids. Where it makes a site's atoms differ, the largest is given. An NQR line leaves out the hyperfine field of that order, which would split it.", "Our tests had no ²H, and no ¹⁴N in a molecule. Where water or a CH₃, NH₃ or NH₄ group turns, a measured coupling is an average, and can be far smaller.", "The remaining notes are on the crystal's structure and ground state.", "In our tests on oxides, the gap in r²SCAN with a U missed measured ones by 0.5 eV on average, and was about as often too wide as too narrow.", "r²SCAN+U+rVV10 can choose the wrong magnetic order, or give one to a crystal that really has none."], "caution": "Some of these results are doubtful; see the notes after them.", "values": {"sites": {"N1": {"Vzz_1e21_V_per_m2": 3.09, "asymmetry": 0.64, "isotope": "14N", "quadrupole_coupling_size_MHz": 1.53, "highest_NQR_line_MHz": 1.39}, "N2": {"Vzz_1e21_V_per_m2": -4.28, "asymmetry": 0.07, "isotope": "14N", "quadrupole_coupling_size_MHz": 2.12, "highest_NQR_line_MHz": 1.63}, "H1": {"Vzz_1e21_V_per_m2": 2.94, "asymmetry": 0.08, "isotope": "2H", "quadrupole_coupling_size_MHz": 0.203, "highest_NQR_line_MHz": 0.157}, "H2": {"Vzz_1e21_V_per_m2": 4.07, "asymmetry": 0.14, "isotope": "2H", "quadrupole_coupling_size_MHz": 0.281, "highest_NQR_line_MHz": 0.22}, "H3": {"Vzz_1e21_V_per_m2": 2.94, "asymmetry": 0.08, "isotope": "2H", "quadrupole_coupling_size_MHz": 0.203, "highest_NQR_line_MHz": 0.157}, "H4": {"Vzz_1e21_V_per_m2": 2.35, "asymmetry": 0.16, "isotope": "2H", "quadrupole_coupling_size_MHz": 0.163, "highest_NQR_line_MHz": 0.129}, "H5": {"Vzz_1e21_V_per_m2": 3.22, "asymmetry": 0.16, "isotope": "2H", "quadrupole_coupling_size_MHz": 0.222, "highest_NQR_line_MHz": 0.175}, "H6": {"Vzz_1e21_V_per_m2": 2.65, "asymmetry": 0.1, "isotope": "2H", "quadrupole_coupling_size_MHz": 0.183, "highest_NQR_line_MHz": 0.142}, "H7": {"Vzz_1e21_V_per_m2": 2.86, "asymmetry": 0.1, "isotope": "2H", "quadrupole_coupling_size_MHz": 0.198, "highest_NQR_line_MHz": 0.154}, "H8": {"Vzz_1e21_V_per_m2": 2.21, "asymmetry": 0.17, "isotope": "2H", "quadrupole_coupling_size_MHz": 0.153, "highest_NQR_line_MHz": 0.121}, "H9": {"Vzz_1e21_V_per_m2": 3.38, "asymmetry": 0.18, "isotope": "2H", "quadrupole_coupling_size_MHz": 0.233, "highest_NQR_line_MHz": 0.186}, "H10": {"Vzz_1e21_V_per_m2": 2.82, "asymmetry": 0.09, "isotope": "2H", "quadrupole_coupling_size_MHz": 0.195, "highest_NQR_line_MHz": 0.151}, "H11": {"Vzz_1e21_V_per_m2": 2.7, "asymmetry": 0.09, "isotope": "2H", "quadrupole_coupling_size_MHz": 0.186, "highest_NQR_line_MHz": 0.144}, "Co": {"Vzz_1e21_V_per_m2": 9.92, "asymmetry": 0.46, "Vzz_axis": "at 65° to its shortest bond (to O)", "isotope": "59Co", "quadrupole_coupling_size_MHz": 101, "highest_NQR_line_MHz": 21.1}, "C1": {"Vzz_1e21_V_per_m2": -2.74, "asymmetry": 0.23}, "C2": {"Vzz_1e21_V_per_m2": -2.71, "asymmetry": 0.41}, "C3": {"Vzz_1e21_V_per_m2": -1.87, "asymmetry": 0.14}, "C4": {"Vzz_1e21_V_per_m2": 3.73, "asymmetry": 0.4}, "C5": {"Vzz_1e21_V_per_m2": 3.19, "asymmetry": 0.23}, "P1": {"Vzz_1e21_V_per_m2": 3.04, "asymmetry": 0.64}, "P2": {"Vzz_1e21_V_per_m2": 3.29, "asymmetry": 0.59}, "O1": {"Vzz_1e21_V_per_m2": -14.9, "asymmetry": 0.68, "isotope": "17O", "quadrupole_coupling_size_MHz": 9.22, "highest_NQR_line_MHz": 2.57}, "O2": {"Vzz_1e21_V_per_m2": 8.06, "asymmetry": 0.32, "isotope": "17O", "quadrupole_coupling_size_MHz": 4.99, "highest_NQR_line_MHz": 1.47}, "O3": {"Vzz_1e21_V_per_m2": 8.2, "asymmetry": 0.24, "isotope": "17O", "quadrupole_coupling_size_MHz": 5.08, "highest_NQR_line_MHz": 1.51}, "O4": {"Vzz_1e21_V_per_m2": 11.2, "asymmetry": 0.86, "isotope": "17O", "quadrupole_coupling_size_MHz": 6.92, "highest_NQR_line_MHz": 1.87}, "O5": {"Vzz_1e21_V_per_m2": 10.7, "asymmetry": 0.8, "isotope": "17O", "quadrupole_coupling_size_MHz": 6.65, "highest_NQR_line_MHz": 1.82}, "O6": {"Vzz_1e21_V_per_m2": 16.9, "asymmetry": 0.99, "isotope": "17O", "quadrupole_coupling_size_MHz": 10.4, "highest_NQR_line_MHz": 2.77}, "O7": {"Vzz_1e21_V_per_m2": 7.57, "asymmetry": 0.17, "isotope": "17O", "quadrupole_coupling_size_MHz": 4.68, "highest_NQR_line_MHz": 1.4}, "O8": {"Vzz_1e21_V_per_m2": 7.93, "asymmetry": 0.19, "isotope": "17O", "quadrupole_coupling_size_MHz": 4.91, "highest_NQR_line_MHz": 1.46}}}, "structure": {"cell": {"a": 7.212, "b": 8.509, "c": 9.506, "alpha": 105.54, "beta": 109.97, "gamma": 97.39}, "sites": [["N", "2i", 0.1518, 0.9159, 0.411], ["N", "2i", 0.2478, 0.8458, 0.6217], ["H", "2i", 0.008, 0.626, 0.5419], ["H", "2i", 0.0167, 0.6818, 0.9828], ["H", "2i", 0.1104, 0.2904, 0.7334], ["H", "2i", 0.1502, 0.9848, 0.3352], ["H", "2i", 0.2491, 0.7642, 0.0344], ["H", "2i", 0.2665, 0.8195, 0.834], ["H", "2i", 0.3206, 0.5399, 0.3856], ["H", "2i", 0.3515, 0.5344, 0.0339], ["H", "2i", 0.3907, 0.4542, 0.6428], ["H", "2i", 0.416, 0.071, 0.6162], ["H", "2i", 0.4762, 0.9618, 0.8447], ["Co", "1a", 0, 0, 0], ["C", "2i", 0.0147, 0.7706, 0.3795], ["C", "2i", 0.074, 0.7269, 0.5128], ["C", "2i", 0.2917, 0.9601, 0.5579], ["C", "2i", 0.3701, 0.8394, 0.7763], ["C", "2i", 0.4845, 0.6992, 0.7707], ["P", "2i", 0.3424, 0.2829, 0.333], ["P", "2i", 0.3748, 0.2738, 0.0169], ["O", "2i", 0.1161, 0.788, 0.0242], ["O", "2i", 0.186, 0.1172, 0.2409], ["O", "2i", 0.2185, 0.1091, 0.9383], ["O", "2i", 0.2269, 0.4272, 0.3182], ["O", "2i", 0.2635, 0.4214, 0.0161], ["O", "2i", 0.3381, 0.5415, 0.6971], ["O", "2i", 0.4664, 0.3079, 0.505], ["O", "2i", 0.4698, 0.7078, 0.0558]], "relaxed_in": "r²SCAN+U+rVV10 (U = 2.3 eV on Co)", "starting_structure": "a measured one from the Crystallography Open Database"}, "ground_state": {"method": "r²SCAN+U+rVV10", "program": "dft", "energy_above_hull_meV_per_atom": 194, "magnetic_order": "ferromagnetic", "kind_of_order_is_decided_in_this_method": false}, "notes_on_the_results": {"notes": ["By Löwdin's projections, Co's d orbitals hold 7.19 electrons, and dxy + dx²−y² − (dxz + dyz)/2 − dz² is +0.31, with z along the axis of Vzz. These counts move charge from anions to cations, so they compare only between sites with like neighbours, and to about 0.03 electron. A positive imbalance makes Vzz more positive, but uneven p orbitals, which aren't counted, often outweigh it.", "Where the asymmetry is near 1, Vzz's sign and axis say little.", "The remaining notes are on the crystal's structure and ground state.", "The magnetic order is undecided, since the lowest states are too close to rank with confidence. The spins lie 7.2 Å or more apart and hardly couple, so they would be paramagnetic at all but the lowest temperatures.", "The electrons with a U may settle in several states, and this is the lowest that a search found in this cell."]}, "run_times": {"this_property": ["r²SCAN+U+rVV10 single point with electric field gradients (57 atoms, 96 k-points, spin-polarised): 86 s on 16 vCPUs (AMD EPYC).", "r²SCAN+U+rVV10 single point (57 atoms, 96 k-points, spin-polarised): 2.9 min on 16 vCPUs (Intel Xeon).", "Together these used 69 vCPU-minutes."]}}